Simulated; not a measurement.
{"material": "amorphous SiO₂ on 3C-SiC", "family": "amorphous insulators on silicon, germanium and other cubic channels", "design": {"channel": "3C-SiC", "host": "Si", "guest": null, "share": 0.5, "nitrogen": 0}, "what": "one periodic stack of amorphous SiO₂ and 3C-SiC(001), with two interfaces", "formula": "C60O82Si101", "method": "A stack is periodic, with two abrupt interfaces on 3C-SiC(001), and has no native oxide, interlayer, hydrogen or fixed charge. Both of the channel's faces end in Si. The insulator has just enough extra anions to take the electrons of the faces' cut bonds. The insulator was melted and quenched between the faces by the learned potential PET-MAD, with every mass set to 25 u, under restraints that keep the channel whole, its back bonds free of anions, the anions apart and the film unpolarised. Then r²SCAN relaxed it for up to about eight steps at one k-point, with the channel's inner planes held, and lined up the two sides by the potentials at their atoms. The insulator's edges are medians over 6 cells of the glass alone, which PET-MAD quenched and r²SCAN relaxed. They are from PBE0 with 1/ε∞ of exact exchange, in one snapshot of PET-MAD's zero-point and 300 K vibrations. The channel's edges are HSE06's at r²SCAN's lattice, with the valence edge raised as spin–orbit coupling raises r²SCAN's. The code is our DFT code, but for the channel's lattice and spin–orbit shift and the glass's ε∞, which are VASP's.", "check_against_measurements": {"summary": "This method failed its check, against internal photoemission from one group on 12 channels and photoemission from seven groups on silicon. Between channels, a change in the insulator's conduction edge over the channel's valence edge was 0.68 eV off (root mean square), where 0.5 was allowed and predicting no change gives 0.70. A change of insulator was 0.69 eV off for electrons, against 0.64, and 0.87 for holes, against 0.92. Without silica, both were about twice as far off as predicting no change. Against internal photoemission, the conduction edges of insulators other than silica lay 0.5 eV too low on silicon, on average, and 0.5 eV too high on germanium. Barriers for holes were 0.7 eV too high on average, and Al₂O₃'s and HfO₂'s on silicon 0.9 to 2.3 eV too high. Nine of the alloy channels weren't compared, SiGe among them. The channel's gap, which the barrier for electrons subtracts, is unchecked, as are the density, the permittivity and the bonds.", "properties": {}}, "caveats": ["The potential feels no long-range field, and it sets where the ions near the interface end up, and so the interface's dipole. Melting eight pairs again in r²SCAN moved their mean barriers by up to 0.7 eV, and the standard errors leave that out.", "A stack has a gap if r²SCAN gives it over 0.3 eV at its one k-point. The others are averaged in, and the mean is unsound if they are the majority.", "By our own rule, a cell is partly crystallised if its cations' strongest Bragg peak is over half a perfect crystal's. Glassy ones have 0.15 to 0.4 of it, and some lie between.", "The hybrid's gaps of these glasses can miss those of real films by about 2 eV either way. Silica's is 9.9 eV against a measured 8.9 (Afanas'ev and Stesmans, 2000)."], "against_photoemission": "In this design's mean, the insulator's conduction edge over the channel's valence edge is 0.31 eV below one group's measured value, and the barrier for holes is 1.24 eV above what follows from that group's gap of the insulator.", "this_stack": {"electron_barrier_ev": 3.625, "hole_barrier_ev": 3.984, "r2scan_gap_at_one_k_point_ev": 2.709}, "mean_of_all_stacks": {"electron_barrier_ev": 3.473, "hole_barrier_ev": 4.136, "percent_with_a_gap": 100.0}, "partly_crystallised": false, "strongest_bragg_peak_of_the_cations": 0.404, "mean_atom_of_the_channel_faces": {"bonds_to_insulator_anions": 2.0, "bonds_to_insulator_cations": 0.0, "bonds_along_the_face": 0.0, "share_with_under_four_bonds": 0.0}, "largest_force_left_ev_angstrom": 0.048, "quench_ps": 13.8, "structure_from_learned_potential": {"lattice_angstrom": [[8.708, 4.354, 0.0], [-4.354, 8.708, 0.0], [0.0, 0.0, 32.873]], "sites_fractional": [["Si", 0.9772, 0.9925, 0.395], ["Si", 0.2556, 0.1027, 0.3974], ["Si", 0.2012, 0.4015, 0.3963], ["Si", 0.4987, 0.4998, 0.397], ["Si", 0.3922, 0.799, 0.3969], ["Si", 0.6888, 0.8948, 0.3958], ["Si", 0.6239, 0.194, 0.4035], ["Si", 0.9093, 0.3018, 0.3957], ["Si", 0.7973, 0.5981, 0.3963], ["Si", 0.0938, 0.6991, 0.3966], ["C", 0.2418, 0.2513, 0.3627], ["C", 0.3416, 0.956, 0.3671], ["C", 0.447, 0.6498, 0.3643], ["C", 0.5499, 0.3416, 0.3682], ["C", 0.6468, 0.0502, 0.3652], ["C", 0.7456, 0.7472, 0.364], ["C", 0.8504, 0.4496, 0.364], ["C", 0.945, 0.1487, 0.3629], ["C", 0.0423, 0.8468, 0.3638], ["C", 0.1482, 0.5508, 0.3643], ["Si", 0.0952, 0.1995, 0.3298], ["Si", 0.1953, 0.8997, 0.3315], ["Si", 0.2982, 0.5995, 0.3311], ["Si", 0.3996, 0.2964, 0.3323], ["Si", 0.4951, 0.0031, 0.3325], ["Si", 0.5969, 0.6989, 0.3309], ["Si", 0.6986, 0.3972, 0.3321], ["Si", 0.7957, 0.0997, 0.3307], ["Si", 0.8956, 0.7976, 0.3305], ["Si", 0.9995, 0.5003, 0.3309], ["C", 0.15, 0.05, 0.298], ["C", 0.45, 0.15, 0.298], ["C", 0.35, 0.45, 0.298], ["C", 0.65, 0.55, 0.298], ["C", 0.55, 0.85, 0.298], ["C", 0.85, 0.95, 0.298], ["C", 0.75, 0.25, 0.298], ["C", 0.05, 0.35, 0.298], ["C", 0.95, 0.65, 0.298], ["C", 0.25, 0.75, 0.298], ["Si", 0.0, 0.0, 0.2649], ["Si", 0.3, 0.1, 0.2649], ["Si", 0.2, 0.4, 0.2649], ["Si", 0.5, 0.5, 0.2649], ["Si", 0.4, 0.8, 0.2649], ["Si", 0.7, 0.9, 0.2649], ["Si", 0.6, 0.2, 0.2649], ["Si", 0.9, 0.3, 0.2649], ["Si", 0.8, 0.6, 0.2649], ["Si", 0.1, 0.7, 0.2649], ["C", 0.25, 0.25, 0.2318], ["C", 0.35, 0.95, 0.2318], ["C", 0.45, 0.65, 0.2318], ["C", 0.55, 0.35, 0.2318], ["C", 0.65, 0.05, 0.2318], ["C", 0.75, 0.75, 0.2318], ["C", 0.85, 0.45, 0.2318], ["C", 0.95, 0.15, 0.2318], ["C", 0.05, 0.85, 0.2318], ["C", 0.15, 0.55, 0.2318], ["Si", 0.1, 0.2, 0.1987], ["Si", 0.2, 0.9, 0.1987], ["Si", 0.3, 0.6, 0.1987], ["Si", 0.4, 0.3, 0.1987], ["Si", 0.5, 1.0, 0.1987], ["Si", 0.6, 0.7, 0.1987], ["Si", 0.7, 0.4, 0.1987], ["Si", 0.8, 0.1, 0.1987], ["Si", 0.9, 0.8, 0.1987], ["Si", 1.0, 0.5, 0.1987], ["C", 0.15, 0.05, 0.1656], ["C", 0.45, 0.15, 0.1656], ["C", 0.35, 0.45, 0.1656], ["C", 0.65, 0.55, 0.1656], ["C", 0.55, 0.85, 0.1656], ["C", 0.85, 0.95, 0.1656], ["C", 0.75, 0.25, 0.1656], ["C", 0.05, 0.35, 0.1656], ["C", 0.95, 0.65, 0.1656], ["C", 0.25, 0.75, 0.1656], ["Si", 0.0, 0.0, 0.1325], ["Si", 0.3, 0.1, 0.1325], ["Si", 0.2, 0.4, 0.1325], ["Si", 0.5, 0.5, 0.1325], ["Si", 0.4, 0.8, 0.1325], ["Si", 0.7, 0.9, 0.1325], ["Si", 0.6, 0.2, 0.1325], ["Si", 0.9, 0.3, 0.1325], ["Si", 0.8, 0.6, 0.1325], ["Si", 0.1, 0.7, 0.1325], ["C", 0.25, 0.25, 0.0993], ["C", 0.35, 0.95, 0.0993], ["C", 0.45, 0.65, 0.0993], ["C", 0.55, 0.35, 0.0993], ["C", 0.65, 0.05, 0.0993], ["C", 0.75, 0.75, 0.0993], ["C", 0.85, 0.45, 0.0993], ["C", 0.95, 0.15, 0.0993], ["C", 0.05, 0.85, 0.0993], ["C", 0.15, 0.55, 0.0993], ["Si", 0.0988, 0.2009, 0.0671], ["Si", 0.2019, 0.901, 0.067], ["Si", 0.3054, 0.6028, 0.0646], ["Si", 0.4015, 0.305, 0.0663], ["Si", 0.4983, 0.0052, 0.0682], ["Si", 0.5981, 0.7012, 0.0644], ["Si", 0.7035, 0.4017, 0.064], ["Si", 0.8017, 0.0991, 0.0676], ["Si", 0.8999, 0.7985, 0.0672], ["Si", 0.9971, 0.499, 0.0653], ["C", 0.1503, 0.0512, 0.0356], ["C", 0.4495, 0.1544, 0.0349], ["C", 0.358, 0.4542, 0.0301], ["C", 0.6542, 0.5525, 0.0262], ["C", 0.5475, 0.8608, 0.0352], ["C", 0.8517, 0.9492, 0.0357], ["C", 0.7557, 0.2451, 0.033], ["C", 0.0478, 0.3479, 0.0316], ["C", 0.9505, 0.6519, 0.0325], ["C", 0.2579, 0.756, 0.0314], ["Si", 0.0066, 0.9837, 0.0039], ["Si", 0.2932, 0.1185, 0.0035], ["Si", 0.2005, 0.4051, 0.0012], ["Si", 0.5115, 0.4785, 0.9916], ["Si", 0.3986, 0.8433, 0.9998], ["Si", 0.6975, 0.9135, 0.0041], ["Si", 0.6029, 0.1921, 0.0028], ["Si", 0.9101, 0.2635, 0.9986], ["Si", 0.804, 0.6339, 0.995], ["Si", 0.1048, 0.6998, 0.0018], ["O", 0.1546, 0.5541, 0.9792], ["O", 0.2061, 0.3902, 0.7512], ["Si", 0.6809, 0.7445, 0.8486], ["Si", 0.1802, 0.665, 0.5549], ["O", 0.3369, 0.9291, 0.6983], ["O", 0.5414, 0.5424, 0.6066], ["Si", 0.5786, 0.6685, 0.6369], ["O", 0.7022, 0.7495, 0.6113], ["Si", 0.1028, 0.7925, 0.8343], ["Si", 0.5248, 0.2767, 0.5409], ["Si", 0.8596, 0.2191, 0.781], ["O", 0.384, 0.76, 0.8896], ["Si", 0.3049, 0.845, 0.6569], ["O", 0.6487, 0.5495, 0.4196], ["O", 0.5892, 0.6892, 0.5418], ["O", 0.6504, 0.0515, 0.9784], ["O", 0.4782, 0.7881, 0.9609], ["O", 0.9889, 0.2484, 0.7516], ["O", 0.9888, 0.8254, 0.7982], ["O", 0.4123, 0.2515, 0.8681], ["O", 0.5591, 0.325, 0.9759], ["Si", 0.4107, 0.1499, 0.8287], ["O", 0.9256, 0.3352, 0.5371], ["O", 0.9467, 0.4351, 0.613], ["Si", 0.3997, 0.8316, 0.8447], ["Si", 0.3557, 0.0939, 0.6974], ["Si", 0.1165, 0.2911, 0.722], ["O", 0.0889, 0.6478, 0.8578], ["O", 0.6829, 0.0685, 0.6376], ["O", 0.9625, 0.1178, 0.9781], ["O", 0.3312, 0.6329, 0.5718], ["O", 0.0909, 0.9788, 0.5359], ["O", 0.8224, 0.4252, 0.8835], ["Si", 0.5589, 0.1834, 0.6333], ["Si", 0.9066, 0.4509, 0.9242], ["Si", 0.8457, 0.0776, 0.6244], ["O", 0.2165, 0.7457, 0.5134], ["O", 0.4458, 0.7664, 0.6447], ["O", 0.6019, 0.3227, 0.6565], ["Si", 0.1761, 0.8981, 0.4986], ["O", 0.8675, 0.0862, 0.5017], ["Si", 0.6543, 0.4317, 0.6899], ["O", 0.6146, 0.5911, 0.6795], ["O", 0.3479, 0.4551, 0.4192], ["O", 0.0757, 0.378, 0.6823], ["O", 0.5845, 0.4544, 0.8556], ["O", 0.9457, 0.6468, 0.4192], ["O", 0.4889, 0.5471, 0.9458], ["O", 0.5249, 0.2194, 0.5866], ["O", 0.422, 0.1858, 0.5134], ["O", 0.7671, 0.6172, 0.8294], ["O", 0.6416, 0.7124, 0.8965], ["Si", 0.9151, 0.942, 0.8284], ["O", 0.8388, 0.1234, 0.5774], ["O", 0.27, 0.186, 0.8033], ["O", 0.1546, 0.7644, 0.6612], ["O", 0.0237, 0.8741, 0.4754], ["O", 0.1223, 0.3968, 0.831], ["O", 0.4719, 0.1365, 0.7296], ["O", 0.4212, 0.9963, 0.8454], ["Si", 0.237, 0.3508, 0.7974], ["O", 0.0544, 0.8437, 0.9786], ["O", 0.6775, 0.2601, 0.5232], ["O", 0.0542, 0.351, 0.4194], ["O", 0.0656, 0.448, 0.9099], ["O", 0.3355, 0.9828, 0.978], ["Si", 0.148, 0.4984, 0.87], ["O", 0.7374, 0.1669, 0.7513], ["O", 0.82, 0.4267, 0.6868], ["O", 0.4168, 0.1325, 0.6531], ["Si", 0.5823, 0.2265, 0.7537], ["O", 0.8307, 0.5838, 0.5573], ["O", 0.3172, 0.969, 0.4807], ["O", 0.8332, 0.9461, 0.419], ["O", 0.0789, 0.7521, 0.5847], ["O", 0.9122, 0.1986, 0.6514], ["Si", 0.4072, 0.1099, 0.4707], ["O", 0.2088, 0.1622, 0.7077], ["O", 0.2379, 0.9432, 0.6202], ["O", 0.3133, 0.1846, 0.437], ["O", 0.8265, 0.8454, 0.5391], ["O", 0.2471, 0.2591, 0.9781], ["O", 0.5362, 0.7653, 0.8245], ["O", 0.8683, 0.3341, 0.9566], ["O", 0.0966, 0.5241, 0.5486], ["Si", 0.7449, 0.4568, 0.8416], ["O", 0.2603, 0.8044, 0.8195], ["O", 0.5925, 0.3818, 0.734], ["O", 0.8989, 0.0969, 0.8125], ["O", 0.7686, 0.885, 0.8447], ["O", 0.1147, 0.0431, 0.4189], ["Si", 0.4977, 0.6957, 0.9212], ["O", 0.7716, 0.2542, 0.4216], ["Si", 0.8271, 0.2033, 0.5346], ["Si", 0.7405, 0.7221, 0.5624], ["Si", 0.9353, 0.3622, 0.6569], ["O", 0.7466, 0.7815, 0.9783], ["O", 0.5401, 0.2017, 0.8011], ["Si", 0.9387, 0.9421, 0.5145], ["O", 0.3119, 0.4961, 0.8814], ["O", 0.5535, 0.1217, 0.4446], ["O", 0.8013, 0.3523, 0.8068], ["O", 0.0403, 0.9206, 0.8623], ["O", 0.2428, 0.7496, 0.4197], ["O", 0.9477, 0.9437, 0.6287], ["O", 0.4762, 0.4347, 0.5365], ["Si", 0.9492, 0.4703, 0.5646], ["Si", 0.0908, 0.8579, 0.6226], ["O", 0.5425, 0.8444, 0.4193], ["Si", 0.4269, 0.412, 0.8552], ["Si", 0.4827, 0.5761, 0.5617], ["O", 0.8647, 0.5841, 0.9511], ["O", 0.376, 0.4344, 0.8085]]}, "structure_after_r2scan": {"lattice_angstrom": [[8.708, 4.354, 0.0], [-4.354, 8.708, 0.0], [0.0, 0.0, 32.873]], "sites_fractional": [["Si", 0.9792, 0.9928, 0.3945], ["Si", 0.258, 0.1016, 0.3981], ["Si", 0.2017, 0.4014, 0.396], ["Si", 0.4998, 0.4989, 0.3966], ["Si", 0.3939, 0.7986, 0.3965], ["Si", 0.6912, 0.895, 0.3954], ["Si", 0.6266, 0.1937, 0.4023], ["Si", 0.9103, 0.3018, 0.3952], ["Si", 0.798, 0.5977, 0.3958], ["Si", 0.0942, 0.699, 0.3965], ["C", 0.2437, 0.2502, 0.3634], ["C", 0.3428, 0.9559, 0.3671], ["C", 0.4479, 0.6492, 0.3641], ["C", 0.551, 0.3409, 0.3679], ["C", 0.6486, 0.0498, 0.3648], ["C", 0.7465, 0.7471, 0.3637], ["C", 0.8509, 0.4493, 0.3637], ["C", 0.9462, 0.1488, 0.3627], ["C", 0.0434, 0.8466, 0.3636], ["C", 0.1488, 0.5507, 0.3642], ["Si", 0.0967, 0.1994, 0.3301], ["Si", 0.1962, 0.9, 0.3316], ["Si", 0.2987, 0.5995, 0.3311], ["Si", 0.4, 0.2963, 0.3324], ["Si", 0.4961, 0.0028, 0.3324], ["Si", 0.5975, 0.6989, 0.3309], ["Si", 0.6992, 0.3971, 0.332], ["Si", 0.7969, 0.0999, 0.3305], ["Si", 0.8964, 0.7977, 0.3306], ["Si", 0.9998, 0.5004, 0.3309], ["C", 0.15, 0.05, 0.298], ["C", 0.45, 0.15, 0.298], ["C", 0.35, 0.45, 0.298], ["C", 0.65, 0.55, 0.298], ["C", 0.55, 0.85, 0.298], ["C", 0.85, 0.95, 0.298], ["C", 0.75, 0.25, 0.298], ["C", 0.05, 0.35, 0.298], ["C", 0.95, 0.65, 0.298], ["C", 0.25, 0.75, 0.298], ["Si", 0.0, 0.0, 0.2649], ["Si", 0.3, 0.1, 0.2649], ["Si", 0.2, 0.4, 0.2649], ["Si", 0.5, 0.5, 0.2649], ["Si", 0.4, 0.8, 0.2649], ["Si", 0.7, 0.9, 0.2649], ["Si", 0.6, 0.2, 0.2649], ["Si", 0.9, 0.3, 0.2649], ["Si", 0.8, 0.6, 0.2649], ["Si", 0.1, 0.7, 0.2649], ["C", 0.25, 0.25, 0.2318], ["C", 0.35, 0.95, 0.2318], ["C", 0.45, 0.65, 0.2318], ["C", 0.55, 0.35, 0.2318], ["C", 0.65, 0.05, 0.2318], ["C", 0.75, 0.75, 0.2318], ["C", 0.85, 0.45, 0.2318], ["C", 0.95, 0.15, 0.2318], ["C", 0.05, 0.85, 0.2318], ["C", 0.15, 0.55, 0.2318], ["Si", 0.1, 0.2, 0.1987], ["Si", 0.2, 0.9, 0.1987], ["Si", 0.3, 0.6, 0.1987], ["Si", 0.4, 0.3, 0.1987], ["Si", 0.5, 1.0, 0.1987], ["Si", 0.6, 0.7, 0.1987], ["Si", 0.7, 0.4, 0.1987], ["Si", 0.8, 0.1, 0.1987], ["Si", 0.9, 0.8, 0.1987], ["Si", 1.0, 0.5, 0.1987], ["C", 0.15, 0.05, 0.1656], ["C", 0.45, 0.15, 0.1656], ["C", 0.35, 0.45, 0.1656], ["C", 0.65, 0.55, 0.1656], ["C", 0.55, 0.85, 0.1656], ["C", 0.85, 0.95, 0.1656], ["C", 0.75, 0.25, 0.1656], ["C", 0.05, 0.35, 0.1656], ["C", 0.95, 0.65, 0.1656], ["C", 0.25, 0.75, 0.1656], ["Si", 0.0, 0.0, 0.1325], ["Si", 0.3, 0.1, 0.1325], ["Si", 0.2, 0.4, 0.1325], ["Si", 0.5, 0.5, 0.1325], ["Si", 0.4, 0.8, 0.1325], ["Si", 0.7, 0.9, 0.1325], ["Si", 0.6, 0.2, 0.1325], ["Si", 0.9, 0.3, 0.1325], ["Si", 0.8, 0.6, 0.1325], ["Si", 0.1, 0.7, 0.1325], ["C", 0.25, 0.25, 0.0993], ["C", 0.35, 0.95, 0.0993], ["C", 0.45, 0.65, 0.0993], ["C", 0.55, 0.35, 0.0993], ["C", 0.65, 0.05, 0.0993], ["C", 0.75, 0.75, 0.0993], ["C", 0.85, 0.45, 0.0993], ["C", 0.95, 0.15, 0.0993], ["C", 0.05, 0.85, 0.0993], ["C", 0.15, 0.55, 0.0993], ["Si", 0.0992, 0.2002, 0.0671], ["Si", 0.2026, 0.9007, 0.0668], ["Si", 0.3057, 0.6023, 0.0645], ["Si", 0.402, 0.3038, 0.0662], ["Si", 0.4985, 0.0035, 0.0679], ["Si", 0.599, 0.7003, 0.0643], ["Si", 0.7039, 0.4004, 0.0642], ["Si", 0.802, 0.0979, 0.0676], ["Si", 0.9, 0.798, 0.0671], ["Si", 0.9976, 0.4987, 0.0653], ["C", 0.1508, 0.0508, 0.0355], ["C", 0.4501, 0.1528, 0.035], ["C", 0.3591, 0.4532, 0.0303], ["C", 0.6567, 0.5506, 0.0266], ["C", 0.5479, 0.8587, 0.0347], ["C", 0.8522, 0.9481, 0.0355], ["C", 0.756, 0.2437, 0.0334], ["C", 0.0485, 0.3474, 0.0319], ["C", 0.9512, 0.6514, 0.0326], ["C", 0.259, 0.7556, 0.0312], ["Si", 0.0071, 0.9837, 0.0039], ["Si", 0.2942, 0.1172, 0.0036], ["Si", 0.2017, 0.4039, 0.0015], ["Si", 0.5146, 0.4756, 0.993], ["Si", 0.3995, 0.8415, 0.9991], ["Si", 0.6986, 0.9113, 0.0039], ["Si", 0.6039, 0.1899, 0.0031], ["Si", 0.9104, 0.2624, 0.9997], ["Si", 0.8064, 0.6316, 0.995], ["Si", 0.1054, 0.7, 0.0021], ["O", 0.1557, 0.5537, 0.98], ["O", 0.2245, 0.3713, 0.7546], ["Si", 0.6979, 0.7293, 0.8497], ["Si", 0.2054, 0.64, 0.5536], ["O", 0.3582, 0.902, 0.6994], ["O", 0.562, 0.5159, 0.6075], ["Si", 0.6024, 0.6405, 0.6379], ["O", 0.7252, 0.7214, 0.6119], ["Si", 0.1246, 0.7717, 0.8349], ["Si", 0.5449, 0.2462, 0.5423], ["Si", 0.8846, 0.198, 0.7847], ["O", 0.396, 0.738, 0.8872], ["Si", 0.329, 0.8173, 0.6581], ["O", 0.6494, 0.5493, 0.4191], ["O", 0.6174, 0.6568, 0.542], ["O", 0.6514, 0.0499, 0.9786], ["O", 0.4744, 0.7891, 0.9587], ["O", 0.0132, 0.2216, 0.7542], ["O", 0.0071, 0.8076, 0.8001], ["O", 0.4372, 0.2304, 0.8701], ["O", 0.56, 0.3227, 0.9765], ["Si", 0.4324, 0.1312, 0.8304], ["O", 0.9489, 0.307, 0.5381], ["O", 0.9829, 0.4035, 0.6138], ["Si", 0.4179, 0.8122, 0.8432], ["Si", 0.3834, 0.0658, 0.7001], ["Si", 0.1425, 0.2655, 0.7256], ["O", 0.1141, 0.6267, 0.8581], ["O", 0.7079, 0.0392, 0.6386], ["O", 0.9628, 0.118, 0.9783], ["O", 0.3572, 0.6103, 0.5702], ["O", 0.1115, 0.9524, 0.5356], ["O", 0.8417, 0.4146, 0.8843], ["Si", 0.5835, 0.1538, 0.6344], ["Si", 0.9171, 0.4474, 0.9261], ["Si", 0.8708, 0.0481, 0.6253], ["O", 0.2373, 0.7222, 0.512], ["O", 0.4705, 0.7392, 0.6462], ["O", 0.6307, 0.2945, 0.6559], ["Si", 0.1944, 0.8745, 0.4973], ["O", 0.8864, 0.0591, 0.5025], ["Si", 0.6825, 0.4021, 0.6899], ["O", 0.6416, 0.5612, 0.6798], ["O", 0.3494, 0.4529, 0.4188], ["O", 0.1036, 0.3455, 0.6844], ["O", 0.6033, 0.4368, 0.8571], ["O", 0.9457, 0.6461, 0.4186], ["O", 0.4979, 0.5448, 0.9473], ["O", 0.5445, 0.1868, 0.5878], ["O", 0.4399, 0.1588, 0.5146], ["O", 0.7834, 0.6016, 0.8302], ["O", 0.6521, 0.7021, 0.8971], ["Si", 0.9377, 0.9225, 0.8317], ["O", 0.8629, 0.0944, 0.5784], ["O", 0.2909, 0.1679, 0.8056], ["O", 0.1795, 0.7351, 0.6612], ["O", 0.0411, 0.8503, 0.4747], ["O", 0.1397, 0.373, 0.8347], ["O", 0.5049, 0.1013, 0.7313], ["O", 0.4404, 0.9763, 0.8457], ["Si", 0.2553, 0.3321, 0.801], ["O", 0.0545, 0.8434, 0.9788], ["O", 0.6986, 0.231, 0.5253], ["O", 0.0549, 0.3507, 0.4189], ["O", 0.0777, 0.4374, 0.913], ["O", 0.3364, 0.982, 0.978], ["Si", 0.1656, 0.4774, 0.8732], ["O", 0.7644, 0.1396, 0.7552], ["O", 0.8482, 0.3982, 0.6864], ["O", 0.4425, 0.1055, 0.6555], ["Si", 0.6094, 0.1985, 0.7554], ["O", 0.8583, 0.5545, 0.56], ["O", 0.3307, 0.9513, 0.4789], ["O", 0.8359, 0.9452, 0.4186], ["O", 0.1065, 0.7266, 0.5842], ["O", 0.9392, 0.1684, 0.6521], ["Si", 0.4164, 0.0969, 0.4701], ["O", 0.2409, 0.1391, 0.7124], ["O", 0.2635, 0.9159, 0.6211], ["O", 0.316, 0.176, 0.4393], ["O", 0.8501, 0.8159, 0.5396], ["O", 0.2479, 0.258, 0.9784], ["O", 0.5568, 0.7495, 0.8236], ["O", 0.8679, 0.3347, 0.958], ["O", 0.1226, 0.4978, 0.5481], ["Si", 0.7633, 0.4411, 0.8427], ["O", 0.2792, 0.7867, 0.8175], ["O", 0.62, 0.3507, 0.7337], ["O", 0.9251, 0.0798, 0.8172], ["O", 0.7897, 0.8678, 0.8471], ["O", 0.116, 0.0419, 0.4189], ["Si", 0.5068, 0.6889, 0.9218], ["O", 0.7731, 0.2543, 0.421], ["Si", 0.8493, 0.1756, 0.5358], ["Si", 0.7665, 0.6921, 0.5634], ["Si", 0.9657, 0.3314, 0.6577], ["O", 0.7455, 0.7779, 0.9782], ["O", 0.5602, 0.184, 0.8024], ["Si", 0.9588, 0.9153, 0.5146], ["O", 0.3285, 0.4697, 0.8856], ["O", 0.5587, 0.1192, 0.4434], ["O", 0.8229, 0.3348, 0.8084], ["O", 0.0646, 0.8967, 0.8644], ["O", 0.2448, 0.7483, 0.4191], ["O", 0.9731, 0.9138, 0.6289], ["O", 0.4988, 0.405, 0.5379], ["Si", 0.978, 0.4413, 0.5656], ["Si", 0.117, 0.8293, 0.6228], ["O", 0.5444, 0.8447, 0.4187], ["Si", 0.4462, 0.3924, 0.8587], ["Si", 0.5075, 0.548, 0.5621], ["O", 0.8719, 0.5836, 0.951], ["O", 0.3923, 0.4177, 0.8123]]}, "definitions": "The barrier for holes is the channel's valence edge less the insulator's, and that for electrons is the insulator's conduction edge less the channel's. By our own rule, the glass's valence edge passes over one filled level for every 20 anions, which in oxides usually puts it 0.2 to 0.7 eV under the highest, and with nitrogen can put it further. Its conduction edge passes over up to as many empty levels that are spread over fewer than ten atoms.", "run_times": ["r²SCAN and HSE06 on the channel's crystal in our DFT code (8 atoms): 9 s on 16 vCPUs (AMD EPYC).", "melt, quench and vibrations of the glass with PET-MAD, 6 runs (117 atoms): 2,438 to 2,602 s each on 4 vCPUs (AMD EPYC).", "r²SCAN relaxation of the glass in our DFT code, 6 runs (117 atoms): 114 to 294 s each on 16 vCPUs (AMD EPYC, Intel Xeon).", "levels of the glass in our DFT code, once with HSE06 and twice with dielectric-dependent PBE0, 6 runs (117 atoms): 205 to 374 s each on 16 vCPUs (AMD EPYC, Intel Xeon).", "melt and quench of the insulator on the channel with PET-MAD, 10 runs (243 atoms): 647 to 1,453 s each on 16 vCPUs (AMD EPYC, Intel Xeon).", "r²SCAN relaxation of the stack in our DFT code, 10 runs (243 atoms): 64 to 118 s each on 16 vCPUs (AMD EPYC, Intel Xeon)."]}